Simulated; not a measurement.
{"material": "amorphous Ta₇₄La₁₉Si₇ oxide", "nominal_atomic_percent": {"La": 5.8, "O": 69.47, "Si": 2.14, "Ta": 22.6}, "how_its_cells_were_made": "The learned potential PET-MAD-S 1.6 cooled 6 melts of about 99 atoms (starting temperature 3900 to 4500 K) at 85 to 99 K/ps, with its pressure corrected to DFT's, to 45% of their starting temperature, and then to 300 K in a few ps. VASP, in r²SCAN+rVV10 without spin, then relaxed each glass's atoms and volume at 0 K. Springs kept the hot anions from pairing. So fast a quench leaves more disorder than a real glass has, and the composition may really crystallise or unmix.", "cell": "Number 3 of 6. One cell's values scatter about the glass's.", "atoms_in_the_cell": {"La": 5, "O": 69, "Si": 2, "Ta": 23}, "structure": {"method": "A learned potential's quench, last relaxed in r²SCAN+rVV10 by our DFT code.", "cubic_cell_side_angstrom": 11.003, "positions_angstrom": {"La": [[5.09, 3.76, 1.85], [8.35, 2.08, 7.73], [3.4, 10.14, 3.16], [10.47, 2.85, 4.06], [8.89, 9.84, 2.58]], "O": [[1.91, 10.57, 1.31], [6.57, 3.6, 6.53], [4.16, 4.21, 8.36], [7.98, 10.87, 8.79], [2.22, 2.98, 3.32], [1.33, 10.56, 7.05], [1.18, 3.76, 5.71], [3.78, 1.41, 1.65], [1.17, 8.47, 10.48], [9.37, 0.64, 0.23], [3.32, 9.69, 5.47], [8.5, 5.7, 9.25], [7.16, 8.26, 2.35], [6.75, 4.58, 0.48], [9.57, 9.56, 6.11], [10.92, 6.15, 9.96], [3.47, 5.38, 2.88], [6.32, 5.72, 8.29], [4.32, 2.69, 10.59], [8.8, 8.17, 9.49], [0.72, 9.2, 4.58], [4.24, 10.9, 7.59], [4.48, 1.05, 5.03], [2.29, 3.66, 0.79], [1.14, 1.7, 10.7], [1.73, 0.63, 4.75], [10.3, 7.12, 5.32], [10.02, 0.4, 4.02], [8.12, 2.29, 5.12], [10.09, 9.13, 0.62], [7.91, 8.06, 4.69], [1.62, 3.93, 9.01], [4.55, 6.72, 6.92], [2.38, 7.9, 3.01], [5.05, 7.36, 2.06], [6.54, 5.88, 5.46], [10.6, 2.15, 8.84], [6.36, 8.8, 7.92], [10.52, 4.64, 7.5], [5.96, 1.34, 9.34], [10.5, 7.69, 2.57], [8.95, 4.6, 4.27], [7.58, 9.73, 0.45], [6.08, 2.86, 3.79], [1.35, 6.48, 1.13], [9.1, 6.35, 0.8], [0.09, 1.89, 1.97], [0.2, 7.81, 7.92], [6.22, 7.52, 10.41], [3.77, 5.62, 0.02], [0.79, 5.38, 3.65], [5.18, 10.36, 1.61], [6.99, 10.91, 3.78], [4.89, 7.92, 4.58], [5.38, 10.1, 10.19], [9.79, 3.74, 0.95], [2.19, 6.63, 5.32], [10.65, 10.24, 9.1], [6.5, 1.74, 1.07], [6.67, 0.59, 6.68], [8.65, 3.06, 9.9], [6.53, 5.33, 3.12], [2.53, 10.32, 9.71], [8.59, 7.19, 7.17], [3.49, 8.55, 0.61], [10.63, 1.67, 6.36], [2.71, 8.34, 7.69], [3.97, 4.42, 5.48], [2.38, 2.01, 7.25]], "Si": [[9.05, 8.03, 5.85], [2.27, 9.55, 0.1]], "Ta": [[6.37, 7.14, 3.79], [2.38, 4.5, 4.4], [7.12, 7.32, 8.78], [9.06, 9.99, 10.08], [8.45, 4.73, 10.94], [0.65, 7.29, 3.99], [5.93, 8.78, 0.84], [3.2, 4.08, 10.05], [6.48, 1.22, 4.87], [5.21, 0.93, 0.18], [10.26, 2.19, 10.86], [1.27, 9.32, 8.54], [0.02, 10.75, 5.44], [5.93, 10.7, 8.37], [10.13, 6.29, 8.29], [3.17, 6.76, 1.6], [3.42, 7.84, 6.03], [1.9, 1.94, 1.42], [5.18, 4.91, 6.98], [3.05, 0.55, 6.22], [10.72, 7.31, 0.58], [0.75, 3.0, 7.53], [7.23, 4.22, 4.68]]}}, "density": {"method": "The volume that VASP's r²SCAN+rVV10 gave after the learned potential's quench.", "known_error": "It was 4% from the measured density (root mean square) in 45 oxide glasses and dense films.", "g_per_cm3": 7.5}, "thermal_conductivity": {"method": "Calculated by the harmonic theory of Allen and Feldman, in r²SCAN+rVV10 without spin, by our plane-wave PAW DFT code. That relaxed the cell's atoms again at its volume, to 0.003 eV/Å, and found its force constants by perturbation theory, at 500 eV and Γ. They were interpolated to 4×4×4 wavevectors, with the long-ranged forces of the Born charges. A mode's diffusivity sums its couplings to the others by the heat flux, and we gave that sum's delta function a Gaussian's standard deviation of 1.1 meV, which is four spacings of the lower half of the modes. The modes have Bose–Einstein statistics, and the structure is frozen at every temperature. Anharmonicity, the long free paths of sound waves, any electrons' heat and a film's interfaces are left out.", "known_error": "It usually reads low, and it failed its check on films. For about 55 bulk oxide glasses at room temperature, it gave a median 0.8 of the measured value, and 0.65 to 1.1 for eight in ten. About a quarter of those were measured as diffusivities, which we multiplied by our own heat capacities. For 19 oxide and nitride films the median was 0.8 too, but that range was 0.5 to 1.6, and it predicted the changes between one laboratory's films no better than assuming none. In–Zn and In–Ga–Zn oxides read 0.45 to 0.75, and no oxide of Hf or Zr could be checked. Other temperatures are nearly unchecked, and the cold values can be much lower still, as Si₃N₄'s was at 100 K.", "at_300_k_w_per_m_k": 0.709, "along_x_y_and_z_at_300_k_w_per_m_k": [0.702, 0.685, 0.741], "by_temperature_w_per_m_k": {"100 K": 0.376, "150 K": 0.503, "200 K": 0.594, "250 K": 0.66, "300 K": 0.709, "400 K": 0.774, "500 K": 0.811, "600 K": 0.835}}, "dielectric_response": {"method": "Perturbation theory in r²SCAN+rVV10 by our DFT code, on a shifted 2×2×2 mesh, with the ions' part from the harmonic modes at Γ. One soft mode can dominate that part in a cell.", "known_error": "These weren't themselves checked against measurements. In 356 oxide cells both constants were a median 2% above those of a method in VASP, whose static constant erred by about 25% against measured oxides. That one was 1.6 to 1.8 times too high for five of nine films with much La or Zr, and only 0.4 to 0.6 of the four highest measured constants, those of Nb₂O₅, SrTa₂O₆, LaLuO₃ and a bismuth borate.", "electronic_dielectric_constant": 4.36, "static_dielectric_constant": 25.8, "mean_born_charges_e": {"La": 4.52, "O": -2.5, "Si": 3.56, "Ta": 6.2}}, "run_times": ["r²SCAN+rVV10 relaxation, perturbation theory with a field and Allen–Feldman sums in our DFT code (99 atoms): 586 s on 16 vCPUs (AMD EPYC)."]}